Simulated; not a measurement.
{"formula": "CsRbNa2S2", "space_group": "P4mm", "property": "band gap", "method": {"name": "HSE06, without phonons or spin–orbit coupling, but for the values that name the coupling", "program": "dft", "known_error": "In our tests on 150 semiconductors to which it gave 1 to 4 eV, HSE06 missed the measured gap by 0.3 eV on average, and was up to about 1 eV too narrow in ionic ones."}, "structure": {"cell": {"a": 4.714, "c": 7.684}, "sites": [["Cs", "1a", 0, 0, 0], ["Rb", "1b", 0.5, 0.5, 0.2974], ["Na", "2c", 0.5, 0, 0.6449], ["S", "1a", 0, 0, 0.4463], ["S", "1b", 0.5, 0.5, 0.8426]], "relaxed_in": "r²SCAN+rVV10", "starting_structure": "a calculated one from the Open Quantum Materials Database"}, "values": {"band_gap_eV": 3.45, "gap_type": "indirect", "valence_top_at": "Z", "conduction_bottom_at": "Γ", "least_direct_gap_eV": 3.56, "least_direct_gap_at": "Γ", "band_gap_with_spin_orbit_eV": 3.42}, "ground_state": {"method": "r²SCAN+rVV10", "program": "dft", "energy_above_hull_meV_per_atom": 6, "band_gap_eV": 2.97, "magnetic_order": "none"}, "notes_on_the_results": {"notes": ["The gap with spin–orbit coupling is HSE06's, less the 0.03 eV that the coupling takes from the gap in r²SCAN on this structure."]}, "run_times": {"this_property": ["HSE06 single point with band energies (6 atoms, 75 k-points, bands at 5 k-points): 24 s on 16 vCPUs (Intel Xeon).", "r²SCAN single point, 2 runs (6 atoms): 7 s (75 k-points) and 9 s (216 k-points) on 4 vCPUs (Intel Xeon).", "r²SCAN single point with band energies, 3 runs (6 atoms, 75 k-points): from 6 s (bands at 11 k-points) to 15 s (bands at 59 k-points) on 4 vCPUs (Intel Xeon), summing to 28 s.", "r²SCAN+SOC single point with band energies (6 atoms, 75 k-points, with a search for the band edges over many further k-points): 19 s on 16 vCPUs (Intel Xeon).", "Together these used 14 vCPU-minutes.", "Of these, the runs added for a study of the band edges with spin–orbit coupling (methods run: r²SCAN, r²SCAN+SOC) used 8.0 vCPU-minutes.", "A calculation may also rest on runs that weren't added for it."]}}